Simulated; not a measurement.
{"formula": "K2BiF5", "space_group": "Pnma", "property": "phonon spectrum", "method": {"name": "harmonic phonons by finite displacements in r²SCAN", "program": "The DFT code for the forces and phonopy 4.13 for the interpolation, with our own scripts for the force constants and sums", "known_error": "In our tests of r²SCAN on insulators without moments, the highest optical frequency at Γ, without any longitudinal shift, was typically 1.3% from the measured one (91 crystals) and the entropy at 298 K 1.2% (62), with nine in ten within about 6 and 4%, but one soft polar mode was 30% too low."}, "notes": ["The force constants are from frozen waves at 8 distinct wavevectors, on a superlattice that is at least 13 Å across.", "The LO–TO splitting is from Born charges and ε∞ found by perturbation theory with r²SCAN.", "The optical frequencies at Γ are without the shift of the longitudinal modes.", "The sums over the modes are given whether or not the crystal survives to each temperature, and leave out anharmonicity and thermal expansion.", "An instability between the calculated wavevectors could be missed, as could a weak one to a uniform strain.", "The Debye temperature is that of a Debye spectrum with the same mean frequency, and can lie far from the usual one, which rests on the sound waves.", "The dispersion's lines are in the reciprocal axes of the conventional cell, and run from Γ up to the wave that doubles the primitive cell. A point with * is interpolated, which is least sure for the lowest branches, and can make a real mode imaginary. At ζ = 0 the longitudinal modes have their shift for that direction. Only the lowest and the highest modes are listed, and … stands for the rest.", "Wavevectors q are in the reciprocal axes of the conventional cell.", "The vibrations are calculated without spin–orbit coupling, which can shift them with such heavy atoms.", "The remaining notes are on the crystal's structure and ground state.", "Without spin–orbit coupling, the gap in r²SCAN of a compound of Pb, Bi or Po can be far wider than the real one, as it is in PbTe and Bi₂Te₃.", "With spin–orbit coupling a gap in r²SCAN is usually too narrow, so it needn't be nearer the real one than the gap without."], "caution": "The crystal's structure or ground state is in some doubt; see the notes after the results.", "structure": {"cell": {"a": 11.195, "b": 7.514, "c": 6.617}, "sites": [["K", "8d", 0.1689, 0.0022, 0.0078], ["Bi", "4c", 0.044, 0.25, 0.5682], ["F", "4c", 0.1713, 0.25, 0.3143], ["F", "4c", 0.2189, 0.25, 0.7256], ["F", "4c", 0.4933, 0.25, 0.5967], ["F", "8d", 0.0951, 0.5414, 0.6176]], "relaxed_in": "r²SCAN", "starting_structure": "a calculated one from the Materials Project"}, "values": {"has_imaginary_modes": false, "highest_frequency_cm-1": 442, "optical_frequencies_at_gamma_cm-1": [42, 48, 52, 54, 54, 59, 66, 69, 71, 72, 79, 79, 81, 83, 94, 98, 105, 106, 107, 108, 109, 113, 116, 120, 122, 123, 126, 127, 129, 129, 130, 131, 136, 138, 139, 144, 145, 146, 147, 148, 152, 153, 162, 163, 163, 170, 170, 170, 171, 171, 175, 180, 182, 185, 186, 186, 187, 190, 191, 200, 206, 221, 222, 224, 224, 244, 245, 255, 255, 260, 274, 274, 276, 285, 285, 290, 291, 292, 297, 313, 315, 326, 326, 329, 334, 337, 344, 357, 364, 407, 422, 428, 441], "highest_longitudinal_frequency_at_gamma_cm-1": 442, "frequencies_at_zone_boundary_cm-1": {"q = (1/2, 0, 0)": [23, 23, 28, 28, 39, 39, 61, 61, 62, 62, 70, 70, 75, 75, 84, 84, 90, 90, 99, 99, 101, 101, 106, 106, 115, 115, 124, 124, 126, 126, 128, 128, 131, 131, 136, 136, 141, 141, 145, 145, 147, 147, 151, 151, 154, 154, 165, 165, 168, 168, 170, 170, 177, 177, 182, 182, 185, 185, 191, 191, 191, 191, 202, 202, 222, 222, 224, 224, 249, 249, 258, 258, 273, 273, 275, 275, 285, 285, 290, 290, 306, 306, 320, 320, 329, 329, 333, 333, 348, 348, 368, 368, 415, 415, 441, 441], "q = (0, 0, 1/2)": [31, 31, 38, 38, 45, 45, 46, 46, 52, 52, 61, 61, 77, 77, 87, 87, 87, 87, 93, 93, 102, 102, 105, 105, 112, 112, 114, 114, 120, 120, 120, 120, 123, 123, 138, 138, 139, 139, 146, 146, 146, 146, 149, 149, 151, 151, 164, 164, 168, 168, 174, 174, 177, 177, 178, 178, 185, 185, 197, 197, 206, 206, 206, 206, 219, 219, 229, 229, 244, 244, 264, 264, 274, 274, 277, 277, 284, 284, 296, 296, 310, 310, 318, 318, 325, 325, 334, 334, 348, 348, 381, 381, 419, 419, 434, 434], "q = (1/2, 0, 1/2)": [39, 39, 40, 40, 43, 43, 48, 48, 53, 53, 59, 59, 78, 78, 88, 88, 89, 89, 91, 91, 97, 97, 100, 100, 112, 112, 119, 119, 120, 120, 120, 120, 123, 123, 138, 138, 141, 141, 145, 145, 146, 146, 150, 150, 153, 153, 165, 165, 167, 167, 171, 171, 177, 177, 178, 178, 185, 185, 200, 200, 203, 203, 205, 205, 220, 220, 229, 229, 246, 246, 266, 266, 269, 269, 277, 277, 285, 285, 301, 301, 302, 302, 318, 318, 330, 330, 331, 331, 353, 353, 375, 375, 419, 419, 435, 435], "q = (1/2, 1/2, 0)": [40, 40, 40, 40, 49, 49, 49, 49, 78, 78, 78, 78, 85, 85, 85, 85, 93, 93, 93, 93, 109, 109, 109, 109, 114, 114, 114, 114, 126, 126, 126, 126, 133, 133, 133, 133, 137, 137, 137, 137, 153, 153, 153, 153, 161, 161, 161, 161, 167, 167, 167, 167, 173, 173, 173, 173, 187, 187, 187, 187, 200, 200, 200, 200, 248, 248, 248, 248, 259, 259, 259, 259, 276, 276, 276, 276, 286, 286, 286, 286, 306, 306, 306, 306, 331, 331, 331, 331, 358, 358, 358, 358, 429, 429, 429, 429], "q = (0, 1/2, 0)": [42, 42, 42, 42, 48, 48, 50, 50, 69, 69, 78, 78, 82, 82, 88, 88, 95, 95, 98, 98, 106, 106, 109, 109, 112, 112, 118, 118, 122, 122, 129, 129, 131, 131, 134, 134, 135, 135, 139, 139, 149, 149, 155, 155, 162, 162, 163, 163, 166, 166, 166, 166, 172, 172, 173, 173, 184, 184, 190, 190, 194, 194, 207, 207, 247, 247, 249, 249, 257, 257, 262, 262, 273, 273, 281, 281, 282, 282, 288, 288, 301, 301, 313, 313, 328, 328, 333, 333, 349, 349, 369, 369, 422, 422, 434, 434], "q = (0, 1/2, 1/2)": [42, 42, 45, 45, 52, 52, 55, 55, 62, 62, 64, 64, 79, 79, 92, 92, 94, 94, 95, 95, 99, 99, 102, 102, 115, 115, 115, 115, 117, 117, 119, 119, 131, 131, 133, 133, 137, 137, 139, 139, 151, 151, 152, 152, 156, 156, 164, 164, 165, 165, 168, 168, 173, 173, 173, 173, 184, 184, 189, 189, 205, 205, 215, 215, 249, 249, 253, 253, 255, 255, 263, 263, 267, 267, 273, 273, 291, 291, 293, 293, 303, 303, 316, 316, 323, 323, 330, 330, 354, 354, 368, 368, 428, 428, 429, 429], "q = (1/2, 1/2, 1/2)": [43, 43, 43, 43, 56, 56, 56, 56, 62, 62, 62, 62, 83, 83, 83, 83, 94, 94, 94, 94, 101, 101, 101, 101, 114, 114, 114, 114, 119, 119, 119, 119, 132, 132, 132, 132, 138, 138, 138, 138, 151, 151, 151, 151, 160, 160, 160, 160, 163, 163, 163, 163, 177, 177, 177, 177, 186, 186, 186, 186, 210, 210, 210, 210, 253, 253, 253, 253, 256, 256, 256, 256, 272, 272, 272, 272, 291, 291, 291, 291, 310, 310, 310, 310, 327, 327, 327, 327, 360, 360, 360, 360, 429, 429, 429, 429]}, "dispersion_cm-1": {"(ζ, 0, 0)": {"ζ = 0": [0, 0, 0, 42, 48, 52, 54, 54, 59, 66, 69, 71, 72, 79, 79, 81, 83, "…", 378, 407, 422, 440, 441], "ζ = 1/4*": [12, 15, 19, 38, 38, 49, 59, 59, 60, 64, 70, 71, 71, 78, 79, "…", 374, 410, 420, 440, 441], "ζ = 1/2": [23, 23, 28, 28, 39, 39, 61, 61, 62, 62, 70, 70, 75, 75, 84, 84, 90, 90, 99, 99, 101, 101, 106, 106, 115, 115, 124, 124, 126, 126, "…", 333, 333, 348, 348, 368, 368, 415, 415, 441, 441]}, "(0, ζ, 0)": {"ζ = 0": [0, 0, 0, 42, 48, 52, 54, 54, 59, 66, 69, 71, 72, 79, 80, 81, 83, "…", 385, 407, 422, 428, 441], "ζ = 1/4*": [22, 22, 42, 46, 48, 50, 50, 55, 65, 65, 66, 72, 80, 84, 85, "…", 379, 413, 424, 426, 441], "ζ = 1/2": [42, 42, 42, 42, 48, 48, 50, 50, 69, 69, 78, 78, 82, 82, 88, 88, 95, 95, 98, 98, 106, 106, 109, 109, 112, 112, 118, 118, 122, 122, "…", 333, 333, 349, 349, 369, 369, 421, 421, 434, 434]}, "(0, 0, ζ)": {"ζ = 0": [0, 0, 0, 42, 48, 52, 54, 54, 59, 66, 69, 71, 72, 79, 79, 81, 83, "…", 407, 407, 422, 428, 442], "ζ = 1/4*": [16, 24, 38, 43, 44, 46, 50, 51, 54, 57, 61, 67, 72, 74, 86, "…", 396, 416, 420, 429, 440], "ζ = 1/2": [31, 31, 38, 38, 45, 45, 46, 46, 52, 52, 61, 61, 77, 77, 87, 87, 87, 87, 93, 93, 102, 102, 105, 105, 112, 112, 114, 114, 120, 120, "…", 334, 334, 348, 348, 381, 381, 419, 419, 434, 434]}}, "density_of_states": {"bin_width_cm-1": 25, "percent_of_modes": [0, 5, 7, 8, 11, 11, 12, 8, 4, 4, 7, 5, 5, 4, 3, 1, 2, 2]}, "mean_frequency_cm-1": 186, "mean_frequency_by_element_cm-1": {"K": 130, "Bi": 109, "F": 224}, "debye_temperature_of_the_mean_frequency_K": 358, "widest_gap_cm-1": 0, "zero_point_energy_meV_per_atom": 34.7, "vibrational_free_energy_meV_per_atom": {"50 K": 34, "100 K": 30, "200 K": 11, "298 K": -18, "600 K": -150, "1000 K": -384}, "vibrational_entropy_J_per_K_mol_atoms": {"50 K": 4.0, "100 K": 11.5, "200 K": 24.1, "298 K": 32.9, "600 K": 49.6, "1000 K": 62.2}, "isochoric_heat_capacity_J_per_K_mol_atoms": {"50 K": 7.1, "100 K": 14.7, "200 K": 21.0, "298 K": 23.0, "600 K": 24.4, "1000 K": 24.8}, "isochoric_specific_heat_at_298_K_J_per_g_K": 0.481, "mean_on_site_force_constant_N_per_m": {"K": 44, "Bi": 247, "F": 68}, "rms_displacement_along_one_axis_at_298_K_Å": {"K": 0.143, "Bi": 0.108, "F": 0.153}, "rms_displacement_along_one_axis_at_0_K_Å": {"K": 0.063, "Bi": 0.035, "F": 0.073}, "rms_displacement_by_axis_at_298_K_Å": {"K": {"a": 0.144, "b": 0.14, "c": 0.144}, "Bi": {"a": 0.118, "b": 0.091, "c": 0.113}, "F": {"a": 0.155, "b": 0.142, "c": 0.161}}}, "ground_state": {"method": "r²SCAN", "program": "dft", "energy_above_hull_meV_per_atom": 0, "magnetic_order": "none"}, "notes_on_the_results": {"notes": ["The zone's boundary is listed only where a wave doubles the cell. The softest mode there has 55% of its kinetic energy on Bi, 26% on F and 19% on K, and moves the atoms mostly along c.", "The spectrum has no gap wider than 6 cm⁻¹.", "The remaining notes are on the crystal's structure and ground state.", "Learned potentials relaxed some other structures of this formula and put them higher, and DFT didn't calculate them, so one may still be lower.", "The ground state's band edges weren't searched for again with spin–orbit coupling, so its gap with that may be too wide."]}, "run_times": {"this_property": ["r²SCAN single point (32 atoms, 32 k-points): 48 s on 4 vCPUs (AMD EPYC).", "r²SCAN single point, 118 runs: from 14 s (32 atoms, 32 k-points) to 77 s (64 atoms, 16 k-points) on 16 vCPUs, summing to 78 min.", "r²SCAN DFPT permittivity and Born charges with their ground state (32 atoms, 18 k-points, further k-points of its own for the field's response): 28 s on 16 vCPUs (AMD EPYC).", "phonopy, phonon spectrum and thermal properties from given force constants (32 atoms): 7 s on 4 vCPUs (AMD EPYC).", "phonopy, phonon density of states from given force constants (32 atoms): 3 s on 4 vCPUs (AMD EPYC).", "phonopy, phonon dispersion from given force constants (32 atoms): 2 s on 4 vCPUs (AMD EPYC).", "Together these used 21 vCPU-hours."]}}